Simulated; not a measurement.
{"formula": "La2SnO5", "space_group": "Pbam", "property": "band gap", "method": {"name": "HSE06, without phonons or spin–orbit coupling, but for the values that name the coupling", "program": "dft", "known_error": "In our tests on 31 oxides and halides of Zn, Cd, Ga, In, Ge, Sn or Sb, HSE06's gap was nearly always narrower than the measured one, by 0.55 eV on average."}, "notes": ["HSE06's band edges were sought on its k-mesh, at points where the ground state's bands lie at or near their edges, and where its own levels pointed to a narrower gap. So a place that symmetry doesn't fix is usually taken from those bands, and is only rough.", "The change that spin–orbit coupling makes to the gap is from HSE06 made self-consistent with it.", "Coordinates of k are in the reciprocal axes of the conventional cell."], "structure": {"cell": {"a": 6.606, "b": 9.72, "c": 3.393}, "sites": [["La", "4g", 0.0582, 0.3322, 0], ["Sn", "2b", 0, 0, 0.5], ["O", "2d", 0, 0.5, 0.5], ["O", "4g", 0.1692, 0.0732, 0], ["O", "4h", 0.1455, 0.8111, 0.5]], "relaxed_in": "r²SCAN", "starting_structure": "a calculated one from the Open Quantum Materials Database"}, "values": {"band_gap_eV": 3.77, "gap_type": "indirect", "valence_top_at": "near k = (0, 0, 0.11)", "conduction_bottom_at": "Γ", "least_direct_gap_eV": 3.81, "least_direct_gap_at": "Γ", "band_gap_with_spin_orbit_eV": 3.77, "least_direct_gap_with_spin_orbit_eV": 3.81}, "ground_state": {"method": "r²SCAN", "program": "dft", "energy_above_hull_meV_per_atom": 80, "band_gap_eV": 2.83, "band_gap_with_spin_orbit_eV": 2.83, "magnetic_order": "none"}, "notes_on_the_results": {"notes": ["At their nearest, the two edges' k-points lie 0.21 Å⁻¹ apart."]}, "run_times": {"this_property": ["HSE06 single point with band energies, 2 runs (16 atoms, bands at 1 k-point): 24 s (20 k-points) and 26 s (48 k-points) on 16 vCPUs (AMD EPYC).", "HSE06+SOC single point with band energies (16 atoms, 20 k-points, bands at 1 k-point): 89 s on 16 vCPUs (AMD EPYC).", "Together these used 37 vCPU-minutes."]}}